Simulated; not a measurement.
{"material": "amorphous Ga₀.₇Hf₀.₃O₁.₆₅ on Si₃Ge", "family": "amorphous insulators on silicon, germanium and other cubic channels", "design": {"channel": "Si3Ge", "host": "Ga", "guest": "Hf", "share": 0.3, "nitrogen": 0}, "what": "one periodic stack of amorphous Ga₀.₇Hf₀.₃O₁.₆₅ and Si₃Ge(001), with two interfaces", "formula": "Ga34Hf15Ge24O97Si64", "method": "A stack is periodic, with two abrupt interfaces on Si₃Ge(001), and has no native oxide, interlayer, hydrogen or fixed charge. The insulator has just enough extra anions to take the electrons of the faces' cut bonds. The channel is an unstrained, ordered cell of eight atoms, and not a random alloy. The insulator was melted and quenched between the faces by the learned potential PET-MAD, with every mass set to 25 u, under restraints that keep the channel whole, its back bonds free of anions, the anions apart and the film unpolarised. Then r²SCAN relaxed it for up to about eight steps at one k-point, with the channel's inner planes held, and lined up the two sides by the potentials at their atoms. The insulator's edges are medians over 6 cells of the glass alone, which PET-MAD quenched and r²SCAN relaxed. They are from PBE0 with 1/ε∞ of exact exchange, in one snapshot of PET-MAD's zero-point and 300 K vibrations. The channel's edges are HSE06's at r²SCAN's lattice, with the valence edge raised as spin–orbit coupling raises r²SCAN's. The code is our DFT code, but for the channel's lattice and spin–orbit shift and the glass's ε∞, which are VASP's.", "check_against_measurements": {"summary": "This method failed its check, against internal photoemission from one group on 12 channels and photoemission from seven groups on silicon. Between channels, a change in the insulator's conduction edge over the channel's valence edge was 0.68 eV off (root mean square), where 0.5 was allowed and predicting no change gives 0.70. A change of insulator was 0.69 eV off for electrons, against 0.64, and 0.87 for holes, against 0.92. Without silica, both were about twice as far off as predicting no change. Against internal photoemission, the conduction edges of insulators other than silica lay 0.5 eV too low on silicon, on average, and 0.5 eV too high on germanium. Barriers for holes were 0.7 eV too high on average, and Al₂O₃'s and HfO₂'s on silicon 0.9 to 2.3 eV too high. Nine of the alloy channels weren't compared, SiGe among them. The channel's gap, which the barrier for electrons subtracts, is unchecked, as are the density, the permittivity and the bonds.", "properties": {}}, "caveats": ["The potential feels no long-range field, and it sets where the ions near the interface end up, and so the interface's dipole. Melting eight pairs again in r²SCAN moved their mean barriers by up to 0.7 eV, and the standard errors leave that out.", "A stack has a gap if r²SCAN gives it over 0.3 eV at its one k-point. The others are averaged in, and the mean is unsound if they are the majority.", "By our own rule, a cell is partly crystallised if its cations' strongest Bragg peak is over half a perfect crystal's. Glassy ones have 0.15 to 0.4 of it, and some lie between.", "The hybrid's gaps of these glasses can miss those of real films by about 2 eV either way. Silica's is 9.9 eV against a measured 8.9 (Afanas'ev and Stesmans, 2000)."], "this_stack": {"electron_barrier_ev": 0.733, "hole_barrier_ev": 3.636, "r2scan_gap_at_one_k_point_ev": 0.835}, "mean_of_all_stacks": {"electron_barrier_ev": 0.221, "hole_barrier_ev": 4.148, "percent_with_a_gap": 50.0}, "partly_crystallised": false, "strongest_bragg_peak_of_the_cations": 0.304, "mean_atom_of_the_channel_faces": {"bonds_to_insulator_anions": 2.062, "bonds_to_insulator_cations": 0.0, "bonds_along_the_face": 0.0, "share_with_under_four_bonds": 0.0}, "largest_force_left_ev_angstrom": 0.67, "quench_ps": 13.8, "structure_from_learned_potential": {"lattice_angstrom": [[10.99, 0.0, 0.0], [0.0, 10.99, 0.0], [0.0, 0.0, 31.91]], "sites_fractional": [["Si", 0.9743, 0.9773, 0.4308], ["Si", 0.2707, 0.2709, 0.4316], ["Si", 0.022, 0.5317, 0.4289], ["Si", 0.2373, 0.727, 0.4319], ["Si", 0.5242, 0.027, 0.4348], ["Si", 0.7343, 0.2311, 0.4363], ["Si", 0.4644, 0.4895, 0.4343], ["Si", 0.7713, 0.7719, 0.4273], ["Ge", 0.1214, 0.3733, 0.3897], ["Si", 0.3833, 0.1315, 0.3899], ["Ge", 0.1266, 0.8743, 0.3905], ["Si", 0.3742, 0.6267, 0.3866], ["Ge", 0.6225, 0.3785, 0.3945], ["Si", 0.8733, 0.1275, 0.3897], ["Ge", 0.6212, 0.8798, 0.3891], ["Si", 0.8814, 0.6335, 0.3855], ["Si", 0.998, 0.2488, 0.3457], ["Ge", 0.2544, 0.0037, 0.3467], ["Si", 0.0049, 0.7544, 0.3433], ["Ge", 0.2487, 0.499, 0.3441], ["Si", 0.5038, 0.2544, 0.3457], ["Ge", 0.7506, 0.0028, 0.3445], ["Si", 0.5003, 0.7513, 0.3452], ["Ge", 0.7499, 0.5004, 0.3466], ["Si", 0.1236, 0.1264, 0.3014], ["Si", 0.3764, 0.3736, 0.3014], ["Si", 0.1236, 0.6264, 0.3014], ["Si", 0.3764, 0.8736, 0.3014], ["Si", 0.6236, 0.1264, 0.3014], ["Si", 0.8764, 0.3736, 0.3014], ["Si", 0.6236, 0.6264, 0.3014], ["Si", 0.8764, 0.8736, 0.3014], ["Si", 0.9986, 0.0014, 0.2593], ["Si", 0.2514, 0.2486, 0.2593], ["Si", 0.9986, 0.5014, 0.2593], ["Si", 0.2514, 0.7486, 0.2593], ["Si", 0.4986, 0.0014, 0.2593], ["Si", 0.7514, 0.2486, 0.2593], ["Si", 0.4986, 0.5014, 0.2593], ["Si", 0.7514, 0.7486, 0.2593], ["Ge", 0.1236, 0.3736, 0.2162], ["Si", 0.3764, 0.1264, 0.2162], ["Ge", 0.1236, 0.8736, 0.2162], ["Si", 0.3764, 0.6264, 0.2162], ["Ge", 0.6236, 0.3736, 0.2162], ["Si", 0.8764, 0.1264, 0.2162], ["Ge", 0.6236, 0.8736, 0.2162], ["Si", 0.8764, 0.6264, 0.2162], ["Si", 0.9986, 0.2486, 0.1722], ["Ge", 0.2514, 0.0014, 0.1722], ["Si", 0.9986, 0.7486, 0.1722], ["Ge", 0.2514, 0.5014, 0.1722], ["Si", 0.4986, 0.2486, 0.1722], ["Ge", 0.7514, 0.0014, 0.1722], ["Si", 0.4986, 0.7486, 0.1722], ["Ge", 0.7514, 0.5014, 0.1722], ["Si", 0.1236, 0.1264, 0.1292], ["Si", 0.3764, 0.3736, 0.1292], ["Si", 0.1236, 0.6264, 0.1292], ["Si", 0.3764, 0.8736, 0.1292], ["Si", 0.6236, 0.1264, 0.1292], ["Si", 0.8764, 0.3736, 0.1292], ["Si", 0.6236, 0.6264, 0.1292], ["Si", 0.8764, 0.8736, 0.1292], ["Si", 0.9991, 0.9997, 0.0854], ["Si", 0.2533, 0.248, 0.0861], ["Si", 0.9965, 0.4967, 0.0862], ["Si", 0.2493, 0.7511, 0.0865], ["Si", 0.5031, 0.9997, 0.0884], ["Si", 0.7524, 0.2507, 0.0832], ["Si", 0.4996, 0.4948, 0.0864], ["Si", 0.7518, 0.748, 0.0844], ["Ge", 0.1165, 0.3621, 0.0423], ["Si", 0.3825, 0.1199, 0.0452], ["Ge", 0.1092, 0.8576, 0.0409], ["Si", 0.369, 0.6181, 0.0464], ["Ge", 0.6092, 0.3642, 0.038], ["Si", 0.8913, 0.1314, 0.0397], ["Ge", 0.6326, 0.8907, 0.0412], ["Si", 0.8744, 0.619, 0.0417], ["Si", 0.0419, 0.2168, 0.993], ["Ge", 0.2495, 0.994, 0.0046], ["Si", 0.0083, 0.7131, 0.9942], ["Ge", 0.2223, 0.5146, 0.0041], ["Si", 0.5058, 0.2107, 0.9936], ["Ge", 0.7473, 0.0328, 0.9958], ["Si", 0.4886, 0.6998, 0.9943], ["Ge", 0.7251, 0.5139, 0.9981], ["O", 0.2505, 0.9909, 0.5333], ["Ga", 0.73, 0.2311, 0.6715], ["Ga", 0.7799, 0.0601, 0.756], ["O", 0.6326, 0.3476, 0.7916], ["Ga", 0.7089, 0.6704, 0.5202], ["O", 0.3694, 0.3163, 0.6503], ["O", 0.1662, 0.896, 0.6196], ["O", 0.0753, 0.4104, 0.6274], ["O", 0.8872, 0.0237, 0.7117], ["O", 0.3456, 0.5392, 0.6532], ["O", 0.3068, 0.9598, 0.949], ["O", 0.493, 0.8384, 0.7697], ["O", 0.3029, 0.023, 0.8642], ["Hf", 0.0263, 0.1427, 0.6958], ["Ga", 0.7238, 0.2727, 0.8418], ["O", 0.6433, 0.8802, 0.598], ["Hf", 0.4281, 0.9426, 0.8161], ["O", 0.2495, 0.3336, 0.5861], ["Hf", 0.9019, 0.6336, 0.755], ["O", 0.9586, 0.4975, 0.4724], ["O", 0.8706, 0.8746, 0.4425], ["O", 0.0981, 0.8139, 0.879], ["Ga", 0.8029, 0.9008, 0.5894], ["O", 0.8135, 0.1554, 0.802], ["O", 0.8619, 0.0506, 0.583], ["O", 0.7204, 0.5867, 0.7362], ["O", 0.5911, 0.2031, 0.8717], ["O", 0.1805, 0.2592, 0.7014], ["Ga", 0.9835, 0.1556, 0.8046], ["O", 0.3325, 0.0633, 0.623], ["Ga", 0.1467, 0.9548, 0.8528], ["O", 0.096, 0.6498, 0.6579], ["O", 0.3117, 0.5396, 0.557], ["O", 0.6319, 0.144, 0.9805], ["O", 0.6202, 0.1446, 0.6416], ["O", 0.817, 0.1755, 0.8814], ["O", 0.2989, 0.762, 0.4769], ["Ga", 0.1947, 0.0419, 0.5879], ["Hf", 0.1369, 0.8573, 0.7615], ["Ga", 0.9716, 0.1944, 0.8987], ["O", 0.7665, 0.4813, 0.9456], ["Ga", 0.1447, 0.0985, 0.504], ["O", 0.7504, 0.8993, 0.7714], ["Hf", 0.9376, 0.2042, 0.5922], ["O", 0.0632, 0.6899, 0.7849], ["O", 0.1617, 0.1259, 0.9783], ["Ga", 0.5583, 0.2282, 0.7612], ["O", 0.8234, 0.875, 0.8733], ["O", 0.9801, 0.4994, 0.7147], ["O", 0.1198, 0.6244, 0.9797], ["O", 0.2224, 0.2675, 0.7846], ["O", 0.2781, 0.9827, 0.7762], ["Ga", 0.3766, 0.4185, 0.7004], ["Ga", 0.239, 0.626, 0.6876], ["Hf", 0.6891, 0.4523, 0.5972], ["O", 0.1624, 0.4756, 0.817], ["O", 0.6944, 0.8315, 0.6888], ["O", 0.6789, 0.165, 0.7255], ["O", 0.097, 0.149, 0.6338], ["O", 0.7067, 0.7065, 0.4669], ["O", 0.4235, 0.7805, 0.5494], ["Ga", 0.4311, 0.8626, 0.9218], ["Ga", 0.984, 0.519, 0.6582], ["O", 0.8566, 0.5575, 0.6236], ["O", 0.435, 0.2597, 0.7211], ["O", 0.9799, 0.623, 0.8713], ["Hf", 0.1373, 0.4651, 0.5678], ["Ga", 0.3816, 0.4398, 0.6031], ["O", 0.5284, 0.3912, 0.5863], ["O", 0.289, 0.4537, 0.9579], ["O", 0.5138, 0.8418, 0.0037], ["O", 0.0019, 0.2347, 0.7523], ["Hf", 0.2982, 0.1375, 0.7469], ["O", 0.4666, 0.9712, 0.4767], ["O", 0.0875, 0.1373, 0.5566], ["O", 0.3141, 0.6029, 0.8719], ["O", 0.2201, 0.2157, 0.4749], ["O", 0.7939, 0.2847, 0.4791], ["O", 0.515, 0.4923, 0.7205], ["O", 0.7973, 0.5258, 0.5391], ["Hf", 0.0959, 0.4044, 0.759], ["Ga", 0.7314, 0.8242, 0.8279], ["Ga", 0.8703, 0.5399, 0.8393], ["O", 0.6108, 0.6261, 0.9835], ["Hf", 0.6957, 0.0242, 0.8946], ["O", 0.4227, 0.2144, 0.9485], ["O", 0.3655, 0.381, 0.4437], ["Ga", 0.4755, 0.6613, 0.8514], ["O", 0.962, 0.785, 0.7239], ["O", 0.4158, 0.7054, 0.9475], ["O", 0.6163, 0.9475, 0.8391], ["Hf", 0.2615, 0.1167, 0.9175], ["O", 0.3049, 0.2748, 0.881], ["O", 0.2358, 0.4921, 0.7249], ["O", 0.6263, 0.6653, 0.8775], ["O", 0.7552, 0.4357, 0.8595], ["O", 0.4865, 0.5841, 0.8028], ["Ga", 0.4263, 0.6229, 0.5253], ["O", 0.134, 0.6233, 0.442], ["O", 0.0409, 0.2596, 0.8467], ["O", 0.1499, 0.0088, 0.7117], ["O", 0.0938, 0.0745, 0.8959], ["O", 0.9364, 0.4764, 0.7901], ["Ga", 0.202, 0.3252, 0.8394], ["O", 0.4247, 0.8178, 0.8652], ["Ga", 0.4739, 0.2912, 0.8986], ["O", 0.8922, 0.2203, 0.6581], ["O", 0.6317, 0.1259, 0.4471], ["O", 0.491, 0.5565, 0.4786], ["Ga", 0.8962, 0.6283, 0.5732], ["O", 0.9362, 0.7669, 0.9547], ["Hf", 0.1526, 0.6585, 0.8419], ["O", 0.5541, 0.9672, 0.9241], ["Ga", 0.6664, 0.5224, 0.9034], ["O", 0.0064, 0.3651, 0.5441], ["Ga", 0.8581, 0.8665, 0.6889], ["O", 0.4583, 0.1169, 0.7865], ["O", 0.0616, 0.6465, 0.5751], ["Ga", 0.062, 0.769, 0.6195], ["O", 0.6955, 0.3945, 0.6614], ["O", 0.8007, 0.6764, 0.8088], ["Ga", 0.1955, 0.2876, 0.6414], ["Ga", 0.6434, 0.5394, 0.6864], ["O", 0.7954, 0.314, 0.582], ["O", 0.9978, 0.2699, 0.9481], ["Ga", 0.3616, 0.8872, 0.5093], ["O", 0.6125, 0.609, 0.6359], ["O", 0.4085, 0.8037, 0.647], ["Ga", 0.8778, 0.398, 0.5076], ["O", 0.8237, 0.7656, 0.5518], ["O", 0.2324, 0.8077, 0.8148], ["Hf", 0.4548, 0.1541, 0.6579], ["Hf", 0.2903, 0.9155, 0.6695], ["Ga", 0.9426, 0.7798, 0.8988], ["O", 0.5863, 0.6224, 0.5558], ["O", 0.0284, 0.0255, 0.4741], ["Ga", 0.3677, 0.551, 0.9232], ["O", 0.0495, 0.9971, 0.8049], ["O", 0.2386, 0.7795, 0.7125], ["O", 0.8026, 0.0023, 0.9454], ["O", 0.5054, 0.4546, 0.9057], ["Hf", 0.5308, 0.7526, 0.605], ["Ga", 0.622, 0.8392, 0.7381], ["O", 0.9082, 0.8348, 0.6326], ["O", 0.4, 0.0327, 0.701], ["Ga", 0.5971, 0.5079, 0.7729]]}, "structure_after_r2scan": {"lattice_angstrom": [[10.99, 0.0, 0.0], [0.0, 10.99, 0.0], [0.0, 0.0, 31.91]], "sites_fractional": [["Si", 0.9712, 0.9792, 0.4308], ["Si", 0.2694, 0.2744, 0.4317], ["Si", 0.0216, 0.5339, 0.4299], ["Si", 0.2381, 0.7257, 0.432], ["Si", 0.5213, 0.0303, 0.4331], ["Si", 0.7311, 0.2313, 0.435], ["Si", 0.4639, 0.4906, 0.4337], ["Si", 0.7709, 0.774, 0.427], ["Ge", 0.1186, 0.3747, 0.3904], ["Si", 0.3806, 0.135, 0.3898], ["Ge", 0.1259, 0.876, 0.3918], ["Si", 0.3743, 0.6277, 0.3867], ["Ge", 0.6212, 0.3803, 0.3946], ["Si", 0.872, 0.1285, 0.3898], ["Ge", 0.6191, 0.8802, 0.3893], ["Si", 0.8815, 0.6345, 0.3863], ["Si", 0.9975, 0.2488, 0.3455], ["Ge", 0.2542, 0.004, 0.3465], ["Si", 0.0053, 0.7542, 0.3436], ["Ge", 0.248, 0.4992, 0.3442], ["Si", 0.5031, 0.2551, 0.3454], ["Ge", 0.7502, 0.0027, 0.3443], ["Si", 0.5001, 0.7512, 0.3447], ["Ge", 0.7508, 0.5015, 0.3465], ["Si", 0.1236, 0.1264, 0.3014], ["Si", 0.3764, 0.3736, 0.3014], ["Si", 0.1236, 0.6264, 0.3014], ["Si", 0.3764, 0.8736, 0.3014], ["Si", 0.6236, 0.1264, 0.3014], ["Si", 0.8764, 0.3736, 0.3014], ["Si", 0.6236, 0.6264, 0.3014], ["Si", 0.8764, 0.8736, 0.3014], ["Si", 0.9986, 0.0014, 0.2593], ["Si", 0.2514, 0.2486, 0.2593], ["Si", 0.9986, 0.5014, 0.2593], ["Si", 0.2514, 0.7486, 0.2593], ["Si", 0.4986, 0.0014, 0.2593], ["Si", 0.7514, 0.2486, 0.2593], ["Si", 0.4986, 0.5014, 0.2593], ["Si", 0.7514, 0.7486, 0.2593], ["Ge", 0.1236, 0.3736, 0.2162], ["Si", 0.3764, 0.1264, 0.2162], ["Ge", 0.1236, 0.8736, 0.2162], ["Si", 0.3764, 0.6264, 0.2162], ["Ge", 0.6236, 0.3736, 0.2162], ["Si", 0.8764, 0.1264, 0.2162], ["Ge", 0.6236, 0.8736, 0.2162], ["Si", 0.8764, 0.6264, 0.2162], ["Si", 0.9986, 0.2486, 0.1722], ["Ge", 0.2514, 0.0014, 0.1722], ["Si", 0.9986, 0.7486, 0.1722], ["Ge", 0.2514, 0.5014, 0.1722], ["Si", 0.4986, 0.2486, 0.1722], ["Ge", 0.7514, 0.0014, 0.1722], ["Si", 0.4986, 0.7486, 0.1722], ["Ge", 0.7514, 0.5014, 0.1722], ["Si", 0.1236, 0.1264, 0.1292], ["Si", 0.3764, 0.3736, 0.1292], ["Si", 0.1236, 0.6264, 0.1292], ["Si", 0.3764, 0.8736, 0.1292], ["Si", 0.6236, 0.1264, 0.1292], ["Si", 0.8764, 0.3736, 0.1292], ["Si", 0.6236, 0.6264, 0.1292], ["Si", 0.8764, 0.8736, 0.1292], ["Si", 0.0005, 0.9979, 0.0853], ["Si", 0.2525, 0.2468, 0.0863], ["Si", 0.9976, 0.4944, 0.0862], ["Si", 0.2487, 0.7513, 0.087], ["Si", 0.5032, 0.9994, 0.0891], ["Si", 0.7527, 0.2502, 0.0831], ["Si", 0.501, 0.4936, 0.0869], ["Si", 0.752, 0.7459, 0.0847], ["Ge", 0.116, 0.3587, 0.0423], ["Si", 0.3805, 0.1171, 0.0456], ["Ge", 0.1103, 0.8566, 0.0403], ["Si", 0.3699, 0.6176, 0.0486], ["Ge", 0.6077, 0.3624, 0.0376], ["Si", 0.891, 0.1283, 0.04], ["Ge", 0.6316, 0.8885, 0.0429], ["Si", 0.8749, 0.6161, 0.0423], ["Si", 0.0425, 0.2116, 0.9927], ["Ge", 0.251, 0.9903, 0.0045], ["Si", 0.0111, 0.7076, 0.9952], ["Ge", 0.227, 0.5111, 0.0072], ["Si", 0.5039, 0.2045, 0.9944], ["Ge", 0.7456, 0.027, 0.9979], ["Si", 0.4884, 0.7011, 0.9965], ["Ge", 0.7248, 0.5138, 0.999], ["O", 0.2465, 0.9969, 0.5324], ["Ga", 0.7299, 0.2451, 0.6729], ["Ga", 0.7787, 0.0504, 0.7531], ["O", 0.6156, 0.3161, 0.8025], ["Ga", 0.6967, 0.6692, 0.5188], ["O", 0.3529, 0.3221, 0.6531], ["O", 0.1612, 0.9046, 0.6189], ["O", 0.066, 0.4261, 0.6232], ["O", 0.903, 0.0281, 0.714], ["O", 0.3399, 0.5487, 0.6499], ["O", 0.307, 0.9522, 0.9503], ["O", 0.5172, 0.8184, 0.7702], ["O", 0.3089, 0.0098, 0.865], ["Hf", 0.028, 0.1529, 0.6958], ["Ga", 0.7238, 0.2549, 0.8426], ["O", 0.6373, 0.8867, 0.5998], ["Hf", 0.4436, 0.9228, 0.8133], ["O", 0.2433, 0.3463, 0.5853], ["Hf", 0.9049, 0.6409, 0.7532], ["O", 0.963, 0.5014, 0.4748], ["O", 0.8682, 0.8766, 0.4435], ["O", 0.096, 0.8034, 0.8784], ["Ga", 0.7958, 0.9053, 0.5889], ["O", 0.8177, 0.1388, 0.8011], ["O", 0.8549, 0.0556, 0.5833], ["O", 0.7366, 0.6603, 0.7209], ["O", 0.5983, 0.1877, 0.8791], ["O", 0.1469, 0.2988, 0.6989], ["Ga", 0.9856, 0.1474, 0.8034], ["O", 0.3315, 0.0691, 0.6212], ["Ga", 0.1541, 0.9405, 0.8522], ["O", 0.0905, 0.6606, 0.6563], ["O", 0.3039, 0.5485, 0.5537], ["O", 0.6307, 0.1384, 0.9829], ["O", 0.6167, 0.168, 0.6421], ["O", 0.8233, 0.1585, 0.8807], ["O", 0.3025, 0.7566, 0.4781], ["Ga", 0.1924, 0.0507, 0.5874], ["Hf", 0.1398, 0.8524, 0.7611], ["Ga", 0.977, 0.1844, 0.8976], ["O", 0.7617, 0.4827, 0.9466], ["Ga", 0.1395, 0.1046, 0.5034], ["O", 0.7627, 0.8917, 0.7729], ["Hf", 0.9309, 0.2095, 0.5922], ["O", 0.0719, 0.684, 0.7817], ["O", 0.162, 0.121, 0.9791], ["Ga", 0.5615, 0.2224, 0.7608], ["O", 0.8218, 0.8624, 0.8761], ["O", 0.9769, 0.5072, 0.7121], ["O", 0.1243, 0.6191, 0.9828], ["O", 0.2289, 0.2576, 0.782], ["O", 0.2936, 0.9622, 0.7737], ["Ga", 0.3779, 0.4291, 0.7001], ["Ga", 0.2354, 0.6331, 0.685], ["Hf", 0.6841, 0.4609, 0.5984], ["O", 0.1622, 0.4654, 0.8156], ["O", 0.7008, 0.895, 0.6919], ["O", 0.6876, 0.1715, 0.7259], ["O", 0.0985, 0.1602, 0.6334], ["O", 0.7039, 0.7073, 0.4659], ["O", 0.4211, 0.7887, 0.5479], ["Ga", 0.4292, 0.8529, 0.9199], ["Ga", 0.9767, 0.531, 0.6559], ["O", 0.8506, 0.5704, 0.6212], ["O", 0.4361, 0.2601, 0.7217], ["O", 0.981, 0.61, 0.8697], ["Hf", 0.1285, 0.471, 0.5632], ["Ga", 0.3734, 0.4526, 0.6009], ["O", 0.5223, 0.3951, 0.5924], ["O", 0.2983, 0.4474, 0.9626], ["O", 0.5079, 0.8432, 0.007], ["O", 0.0029, 0.2359, 0.7538], ["Hf", 0.3113, 0.1229, 0.7484], ["O", 0.4615, 0.9746, 0.475], ["O", 0.0815, 0.1406, 0.5564], ["O", 0.2994, 0.5983, 0.878], ["O", 0.2169, 0.2226, 0.4754], ["O", 0.7878, 0.2872, 0.4781], ["O", 0.5131, 0.505, 0.7195], ["O", 0.7893, 0.5279, 0.5379], ["Hf", 0.0958, 0.4058, 0.755], ["Ga", 0.7401, 0.8225, 0.8273], ["Ga", 0.8673, 0.5291, 0.8361], ["O", 0.6159, 0.6341, 0.9896], ["Hf", 0.696, 0.0137, 0.8964], ["O", 0.4216, 0.2075, 0.9498], ["O", 0.3636, 0.3843, 0.4444], ["Ga", 0.4621, 0.6417, 0.8505], ["O", 0.9709, 0.7956, 0.7237], ["O", 0.4185, 0.7001, 0.9494], ["O", 0.6211, 0.941, 0.84], ["Hf", 0.2642, 0.106, 0.9162], ["O", 0.3093, 0.2635, 0.879], ["O", 0.2378, 0.5049, 0.7242], ["O", 0.6161, 0.6441, 0.8753], ["O", 0.7677, 0.4176, 0.8622], ["O", 0.4347, 0.544, 0.8076], ["Ga", 0.4112, 0.6361, 0.5201], ["O", 0.1359, 0.6225, 0.4434], ["O", 0.0467, 0.2481, 0.8463], ["O", 0.1641, 0.029, 0.7117], ["O", 0.0975, 0.0628, 0.8964], ["O", 0.9376, 0.4776, 0.7863], ["Ga", 0.2062, 0.3153, 0.8363], ["O", 0.4275, 0.8038, 0.864], ["Ga", 0.4745, 0.2802, 0.8987], ["O", 0.8902, 0.2235, 0.6581], ["O", 0.6302, 0.1258, 0.4471], ["O", 0.492, 0.5581, 0.4783], ["Ga", 0.8893, 0.6343, 0.5698], ["O", 0.9409, 0.7558, 0.9546], ["Hf", 0.1513, 0.6464, 0.841], ["O", 0.552, 0.9561, 0.9249], ["Ga", 0.6669, 0.5065, 0.9012], ["O", 0.9958, 0.3633, 0.5442], ["Ga", 0.8647, 0.8755, 0.6878], ["O", 0.4675, 0.0981, 0.7844], ["O", 0.0554, 0.6515, 0.5723], ["Ga", 0.0597, 0.7751, 0.616], ["O", 0.7061, 0.411, 0.6635], ["O", 0.8158, 0.6783, 0.809], ["Ga", 0.1833, 0.3078, 0.6407], ["Ga", 0.6425, 0.5532, 0.6879], ["O", 0.7878, 0.3196, 0.5846], ["O", 0.9982, 0.261, 0.9475], ["Ga", 0.3577, 0.8947, 0.5084], ["O", 0.6085, 0.6187, 0.6359], ["O", 0.4037, 0.8074, 0.6448], ["Ga", 0.8713, 0.4003, 0.5064], ["O", 0.8104, 0.7701, 0.5509], ["O", 0.2298, 0.8012, 0.816], ["Hf", 0.4507, 0.166, 0.6563], ["Hf", 0.291, 0.9229, 0.6672], ["Ga", 0.9436, 0.7644, 0.8983], ["O", 0.5765, 0.624, 0.5554], ["O", 0.0235, 0.0297, 0.4743], ["Ga", 0.3703, 0.5433, 0.9257], ["O", 0.0618, 0.9923, 0.804], ["O", 0.2392, 0.7866, 0.71], ["O", 0.7997, 0.993, 0.9481], ["O", 0.5046, 0.4419, 0.9083], ["Hf", 0.5266, 0.7561, 0.6031], ["Ga", 0.6503, 0.8079, 0.7369], ["O", 0.9079, 0.8422, 0.6312], ["O", 0.4057, 0.0366, 0.6976], ["Ga", 0.588, 0.5072, 0.7831]]}, "definitions": "The barrier for holes is the channel's valence edge less the insulator's, and that for electrons is the insulator's conduction edge less the channel's. By our own rule, the glass's valence edge passes over one filled level for every 20 anions, which in oxides usually puts it 0.2 to 0.7 eV under the highest, and with nitrogen can put it further. Its conduction edge passes over up to as many empty levels that are spread over fewer than ten atoms.", "run_times": ["r²SCAN and HSE06 on the channel's crystal in our DFT code (8 atoms): 120 s on 16 vCPUs (Intel Xeon).", "melt, quench and vibrations of the glass with PET-MAD, 6 runs (114 atoms): 2,426 to 3,129 s each on 4 vCPUs (AMD EPYC).", "r²SCAN relaxation of the glass in our DFT code, 6 runs (114 atoms): 169 to 341 s each on 16 vCPUs (AMD EPYC, Intel Xeon).", "levels of the glass in our DFT code, once with HSE06 and twice with dielectric-dependent PBE0, 6 runs (114 atoms): 512 to 925 s each on 16 vCPUs (AMD EPYC, Intel Xeon).", "melt and quench of the insulator on the channel with PET-MAD, 10 runs (234 atoms): 522 to 1,609 s each on 16 vCPUs (AMD EPYC, Intel Xeon).", "r²SCAN relaxation of the stack in our DFT code, 10 runs (234 atoms): 173 to 796 s each on 16 vCPUs (AMD EPYC, Intel Xeon)."]}